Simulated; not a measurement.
{"formula": "K3Bi2(PO4)3", "space_group": "C2/c", "property": "refractive index and optical absorption", "method": {"name": "r²SCAN by independent particles, moved to HSE06's gap, without excitons, local fields, phonons or spin–orbit coupling", "program": "dft", "known_error": "In our tests on 54 crystals with direct gaps over 1.2 eV, it missed the refractive index measured below the gap by 3% on average, while Abbe numbers were about a quarter too high, and absorption near the edge was often only half the measured."}, "notes": ["If p, d or f levels of Bi form a band edge, spin–orbit coupling mixes them, which can brighten a weak or forbidden transition, though not one that parity forbids.", "The onsets share the error of HSE06's gap. In our tests on 56 compounds of Tl, Pb or Bi, HSE06 without spin–orbit coupling missed the measured gap by 0.5 eV on average, and was usually too wide.", "Coordinates of k are in the reciprocal axes of the conventional cell.", "The remaining notes are on the crystal's structure and ground state.", "With spin–orbit coupling a gap in r²SCAN is usually too narrow, so it needn't be nearer the real one than the gap without."], "caution": "Some of these results are doubtful; see the notes after them.", "structure": {"cell": {"a": 13.73, "b": 13.402, "c": 6.809, "beta": 114.71}, "sites": [["K", "4a", 0, 0, 0], ["K", "4e", 0, 0.224, 0.25], ["K", "4e", 0, 0.4833, 0.25], ["Bi", "8f", 0.238, 0.3554, 0.1688], ["P", "4e", 0, 0.7433, 0.25], ["P", "8f", 0.2409, 0.3933, 0.6373], ["O", "8f", 0.0661, 0.3277, 0.9419], ["O", "8f", 0.0702, 0.1901, 0.679], ["O", "8f", 0.1568, 0.0664, 0.3716], ["O", "8f", 0.1733, 0.338, 0.4215], ["O", "8f", 0.1717, 0.4774, 0.6663], ["O", "8f", 0.2313, 0.1814, 0.1707]], "relaxed_in": "r²SCAN", "starting_structure": "a measured one from the Crystallography Open Database"}, "values": {"refractive_index_at_long_wavelengths": 1.79, "electronic_permittivity": 3.21, "refractive_index_at_589_nm": 1.82, "refractive_index_at_589_nm_by_polarisation": {"at 44° from a": 1.81, "at 19° from c": 1.83, "along b": 1.83}, "birefringence_at_long_wavelengths": 0.016, "birefringence_at_589_nm": 0.017, "abbe_number": 39, "onset_of_direct_absorption_at_1_per_μm_eV": 5.39, "onset_above_band_gap_eV": 0.05, "onset_of_direct_absorption_at_10_per_μm_eV": 5.78, "direct_absorption_at_589_nm_per_μm": 0, "efficiency_of_an_ideal_solar_cell_0.5_μm_thick_by_direct_absorption_percent": 0.0}, "ground_state": {"method": "r²SCAN", "program": "dft", "energy_above_hull_meV_per_atom": 0, "magnetic_order": "none"}, "notes_on_the_results": {"notes": ["Every transition is moved up by 0.84 eV, which makes the least direct gap 5.35 eV, as in HSE06. That is also its band gap, to within 0.02 eV.", "The transition across r²SCAN's least direct gap, at a point near k = (0.53, 0, −0.57), is weak: its Kane energy 2|p|²/m is 0.13 eV, as a mean over polarisations. The first transition at that point whose mean Kane energy is 1 eV or more lies 0.85 eV higher.", "The polarisations' onsets lie close together: their spread, from where one reaches 1 per μm to where all do, is 0.07 eV.", "Up to 12 eV, the mean ε₂, smoothed by 0.1 eV, has a peak of 4.4 at 7.6 eV.", "Spin–orbit coupling, which is left out, narrows the least direct gap by 0.81 eV, and may move the onsets by as much.", "The remaining notes are on the crystal's structure and ground state.", "The ground state's band edges weren't searched for again with spin–orbit coupling, so its gap with that may be too wide.", "Without spin–orbit coupling, a wide gap in r²SCAN of an oxide of Bi is typically within about 10% of the measured edge of absorption."]}, "run_times": {"this_property": ["HSE06 single point with band energies (40 atoms, 12 k-points, bands at 6 k-points): 44 s on 16 vCPUs (AMD EPYC).", "r²SCAN single point with independent-particle optics (40 atoms, 32 k-points, 16-point k-mesh for the optics, 265 bands, k·p interpolation between the k-points): 45 s on 16 vCPUs (AMD EPYC).", "r²SCAN single point with independent-particle optics (40 atoms, 32 k-points, 1 k-point for the optics, 76 empty bands): 18 s on 16 vCPUs (AMD EPYC).", "Together these used 29 vCPU-minutes."]}}